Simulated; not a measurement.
{"series": "The step along [010] between Al-ended (100) terraces, on the (401) faces of B2 crystals", "what_changes": "the crystal", "about": "These values are gathered from the members' own records, and the series may have further members that aren't given here. A pair of members is compared in the methods that have both. The methods disagree on it if two put it in opposite orders, each by more than any stated margin, and it's otherwise too close to tell if one is within that margin. Signs are counted likewise. A percentage is null where the mean size is within the margin. Agreement between methods doesn't show that they're right.", "quantities": [{"quantity": "the step's energy, in meV/Å, with its lowest ending and the chemical potentials midway", "methods_and_checks": ["Single points in VASP on PBEsol's structures, each stretched to the method's own bulk lattice, at 0 K and with no reconstruction. The slabs are about 18 Å thick, with 0.3 eV of smearing. The method missed our check against 13 measured step energies: r²SCAN+rVV10 was within 20% on Cu, Ag, Pt and Pb, but far off on TiN(111) and Nb(110). Its dipoles were 28% and 76% under two measured ones."], "members": [{"member": "NiAl", "note": "The energy is negative in RPBE, by which the unreconstructed terrace may be unstable against forming steps.", "r²SCAN+rVV10": 17.7, "PBEsol": 8.3, "RPBE": -29.4, "LDA": 13.3}, {"member": "RuAl", "r²SCAN+rVV10": 350.6, "PBEsol": 321.6, "RPBE": 293.0, "LDA": 319.4}], "agreement": {"margin": 3.0, "all methods": {"on_each_member's_sign": {"agree": 1, "disagree": 1}, "on_each_pair's_order": {"agree": 1, "disagree": 0}}, "PBEsol against r²SCAN+rVV10": {"on_each_member's_sign": {"agree": 2, "disagree": 0}, "on_each_pair's_order": {"agree": 1, "disagree": 0}, "mean_difference": -19.2, "mean_absolute_difference_as_percent_of_the_mean_size": 10.4, "mean_absolute_difference_in_changes_between_members_as_percent_of_their_mean_size": 5.9}, "RPBE against r²SCAN+rVV10": {"on_each_member's_sign": {"agree": 1, "disagree": 1}, "on_each_pair's_order": {"agree": 1, "disagree": 0}, "mean_difference": -52.4, "mean_absolute_difference_as_percent_of_the_mean_size": 28.4, "mean_absolute_difference_in_changes_between_members_as_percent_of_their_mean_size": 3.2}, "LDA against r²SCAN+rVV10": {"on_each_member's_sign": {"agree": 2, "disagree": 0}, "on_each_pair's_order": {"agree": 1, "disagree": 0}, "mean_difference": -17.8, "mean_absolute_difference_as_percent_of_the_mean_size": 9.7, "mean_absolute_difference_in_changes_between_members_as_percent_of_their_mean_size": 8.1}}}, {"quantity": "the step's dipole, in debye for each period, with its lowest ending and the chemical potentials midway", "methods_and_checks": ["Single points in VASP on PBEsol's structures, each stretched to the method's own bulk lattice, at 0 K and with no reconstruction. The slabs are about 18 Å thick, with 0.3 eV of smearing. The method missed our check against 13 measured step energies: r²SCAN+rVV10 was within 20% on Cu, Ag, Pt and Pb, but far off on TiN(111) and Nb(110). Its dipoles were 28% and 76% under two measured ones."], "members": [{"member": "NiAl", "note": "The energy is negative in RPBE, by which the unreconstructed terrace may be unstable against forming steps.", "r²SCAN+rVV10": -0.161, "PBEsol": -0.141, "RPBE": -0.141, "LDA": -0.145}, {"member": "RuAl", "PBEsol": -0.45, "RPBE": -0.473, "LDA": -0.446}], "agreement": {"margin": 0.02, "all methods": {"on_each_member's_sign": {"agree": 2, "disagree": 0}, "on_each_pair's_order": {"agree": 1, "disagree": 0}}, "RPBE against PBEsol": {"on_each_member's_sign": {"agree": 2, "disagree": 0}, "on_each_pair's_order": {"agree": 1, "disagree": 0}, "mean_difference": -0.0115, "mean_absolute_difference_as_percent_of_the_mean_size": 3.9, "mean_absolute_difference_in_changes_between_members_as_percent_of_their_mean_size": 7.4}, "LDA against PBEsol": {"on_each_member's_sign": {"agree": 2, "disagree": 0}, "on_each_pair's_order": {"agree": 1, "disagree": 0}, "mean_difference": 0.0, "mean_absolute_difference_as_percent_of_the_mean_size": 1.4, "mean_absolute_difference_in_changes_between_members_as_percent_of_their_mean_size": 2.6}}}]}